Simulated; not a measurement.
{"formula": "Sr2MnMoO6", "space_group": "P1", "property": "refractive index and optical absorption", "method": {"name": "r²SCAN+U by independent particles, moved to HSE06's gap, without excitons, local fields, phonons or spin–orbit coupling", "program": "dft", "known_error": "We have no test on magnets, and in our tests on 54 other crystals with direct gaps over 1.2 eV, it missed the refractive index measured below the gap by 3% on average."}, "notes": ["In a magnet one shift for all transitions is crude, and those within an ion's own shell, which colour many such crystals, are missing.", "The onsets share the error of HSE06's gap. In our tests on 44 magnetic insulators of 3d metals, HSE06 missed the measured gap, mostly an edge of absorption, by 0.7 eV on average, and was usually too wide.", "The remaining notes are on the crystal's structure and ground state.", "The gap in r²SCAN+U may be too narrow, but a U on Mo or W can also open a gap in a crystal that is really a metal.", "r²SCAN+U can choose the wrong magnetic order, or give one to a crystal that really has none."], "caution": "Some of these results are doubtful; see the notes after them.", "values": {"refractive_index_at_long_wavelengths": 2.5, "electronic_permittivity": 6.25, "refractive_index_at_589_nm": 2.08, "refractive_index_at_589_nm_by_polarisation": {"at 53° from c": 1.84, "at 50° from b": 1.9, "at 36° from a": 2.47}, "birefringence_at_long_wavelengths": 0.137, "birefringence_at_589_nm": 0.63, "abbe_number": null, "onset_of_direct_absorption_at_1_per_μm_eV": 1.5, "onset_above_band_gap_eV": 0.54, "onset_of_direct_absorption_at_10_per_μm_eV": 1.56, "direct_absorption_at_589_nm_per_μm": 23, "efficiency_of_an_ideal_solar_cell_0.5_μm_thick_by_direct_absorption_percent": 18.8}, "structure": {"cell": {"a": 5.591, "b": 5.678, "c": 9.78, "alpha": 73.02, "beta": 72.82, "gamma": 59.67}, "sites": [["Sr", "1a", 0, 0, 0], ["Sr", "1a", 0.2309, 0.2261, 0.2698], ["Sr", "1a", 0.4816, 0.4804, 0.5346], ["Sr", "1a", 0.7431, 0.7534, 0.7556], ["Mn", "1a", 0.1147, 0.1161, 0.6403], ["Mn", "1a", 0.6153, 0.6168, 0.1389], ["Mo", "1a", 0.3666, 0.3753, 0.8978], ["Mo", "1a", 0.8581, 0.8536, 0.3837], ["O", "1a", 0.0199, 0.5354, 0.0318], ["O", "1a", 0.0144, 0.9531, 0.4912], ["O", "1a", 0.1932, 0.6937, 0.2559], ["O", "1a", 0.2125, 0.2923, 0.7808], ["O", "1a", 0.2674, 0.757, 0.7556], ["O", "1a", 0.4556, 0.0231, 0.0291], ["O", "1a", 0.4895, 0.0271, 0.5205], ["O", "1a", 0.5613, 0.4808, 0.9765], ["O", "1a", 0.6654, 0.7341, 0.3092], ["O", "1a", 0.7513, 0.1901, 0.2542], ["O", "1a", 0.7509, 0.1988, 0.7541], ["O", "1a", 0.9653, 0.4912, 0.5216]], "relaxed_in": "r²SCAN+U (U = 1.7 eV on Mn and 2.7 eV on Mo)", "starting_structure": "a calculated one from the Materials Project"}, "ground_state": {"method": "r²SCAN+U", "program": "dft", "energy_above_hull_meV_per_atom": 11, "magnetic_order": "antiferromagnetic"}, "notes_on_the_results": {"notes": ["Every transition is moved up by 0.28 eV, which makes the least direct gap 1.24 eV, as in HSE06. The band gap in HSE06 is 0.96 eV, and without phonons nothing is absorbed between the two.", "The transition across r²SCAN+U's least direct gap is weak: its Kane energy 2|p|²/m is 0.02 eV, as a mean over polarisations. That is summed over the 2 transitions within about 0.03 eV of the lowest. No transition at that point up to 3.0 eV higher has a mean Kane energy of 1 eV.", "Some polarisation reaches 1 per μm at 1.48 eV, and at 1.75 eV all of them do, a spread of 0.27 eV. The first polarisation lies at 48° from c and the last at 40° from c, 88° apart.", "Up to 8 eV, the mean ε₂, smoothed by 0.1 eV, has peaks of 6.0 at 1.9 eV, 6.0 at 4.5 eV and 4.0 at 6.0 eV.", "Light of 589 nm lies above the direct gap, so the index there is the real part of a complex one, which we haven't tested and which can change fast with the wavelength. The mean index doesn't rise from 656 nm to 486, where it is 3.08 and 2.13, so it has no Abbe number.", "Sunlight (AM1.5G) offers 50.6 mA/cm² above the band gap of 0.96 eV, of which a film 500 nm thick on a mirror, with no reflection at its front, absorbs 31.2 by direct transitions. With only the radiative loss of a perfect absorber with that gap, a film's efficiency would be 18.8%.", "HSE06 can hold up moments and open a false gap in a compound of a 4d or 5d metal that is really a metal, as many ruthenates and molybdates are.", "The remaining notes are on the crystal's structure and ground state.", "Started from a learned potential's guess instead, DFT relaxes the crystal into another form, with space group C2/m and 12.83 Å³ per atom, which is 8 meV per atom lower.", "The crystal lies 11 meV per atom above another structure of this formula, a measured one (COD 1532956) in space group P2_1/c."]}, "run_times": {"this_property": ["HSE06 single point with band energies, 2 runs (40 atoms, 18 k-points, bands at 8 k-points, spin-polarised): 1.8 to 1.9 min each on 32 vCPUs (AMD EPYC).", "PBEsol+U single point, 2 runs (40 atoms, 8 k-points, spin-polarised): 28 to 32 s each on 4 vCPUs (AMD EPYC).", "PBEsol+U search for the lowest filling of the orbitals (40 atoms, 8 k-points, spin-polarised, light settings): 69 s on 16 vCPUs (AMD EPYC).", "r²SCAN+U single point with independent-particle optics (40 atoms, 84 k-points, 362 bands, k·p interpolation between the k-points, spin-polarised): 7.3 min on 16 vCPUs (AMD EPYC).", "r²SCAN+U single point with independent-particle optics (40 atoms, 84 k-points, 1 k-point for the optics, 130 empty bands, spin-polarised): 7.5 min on 16 vCPUs (AMD EPYC).", "Together these used 6.3 vCPU-hours."]}}